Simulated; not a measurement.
{"formula": "Y2Sc3Cu2", "space_group": "C2/m", "property": "orbital make-up of the electronic states", "method": {"name": "r²SCAN, with Löwdin's projections of the states", "program": "our DFT code", "known_error": "In our tests on 61 crystals, our DFT code and VASP agreed within 0.05 eV on a centre and 1 point on a share nine times in ten, but another choice of orbitals often changes a share by 10 to 60% of itself, and typically moves a centre by 0.1 eV, or by 0.3 for an early metal's d and 0.7 for a metal's p."}, "notes": ["Our DFT code projects the states on free atoms' orbitals, made orthogonal by Löwdin's method, and our own script averages over energy, so counts and shares are approximate.", "A shell's centre is the mean energy of the middle 80% of its filled states, over all its element's atoms, and its marks are the means around their 10% and 90% points. Its count includes its share of the bonds, so a formally empty shell has one too.", "Energies are from the Fermi level, and states are counted down to −12 eV, or −17 for Y 4d and Sc 3d. A shell may have gaps between its marks, so its centre is a mean and needn't be a level. Weight in a distant band can pull a mark far out, and the centre too.", "Densities of states are of both spins, and are converged to about 5%, except beside narrow peaks and in dips. Those at the Fermi level are averaged over about 0.1 eV, so beside a steep edge they take in its tail.", "The rest of the states lies in shells that aren't named, such as most elements' outer s, or in no orbital, as between the atoms. Most metals' empty p shells aren't projected on, so their neighbours' counts and shares take in part of that weight.", "The d shells of Y and Sc are wide enough to take in part of the neighbours' states, so their weight in the filled states and at the Fermi level can be too high.", "The remaining notes are on the crystal's structure and ground state.", "r²SCAN can give a metal moments that are too large, or that the real one lacks, and can choose the wrong order."], "caution": "The crystal's structure or ground state is in some doubt; see the notes after the results.", "structure": {"cell": {"a": 11.896, "b": 3.483, "c": 8.698, "beta": 116.96}, "sites": [["Y", "4i", 0.3479, 0, 0.1969], ["Sc", "2a", 0, 0, 0], ["Sc", "4i", 0.1162, 0, 0.4409], ["Cu", "4i", 0.3376, 0, 0.7672]], "relaxed_in": "r²SCAN", "starting_structure": "a calculated one from the Alexandria database"}, "values": {"filled_shells": {"Y 4d": {"electrons_per_atom": 2.3, "centre_eV": -1.19, "lower_mark_eV": -3.4, "upper_mark_eV": -0.2}, "Sc 3d": {"electrons_per_atom": 1.8, "centre_eV": -1.22, "lower_mark_eV": -3.5, "upper_mark_eV": -0.2}, "Cu 3d": {"electrons_per_atom": 9.7, "centre_eV": -3.42, "lower_mark_eV": -3.7, "upper_mark_eV": -3.1}}, "states_at_the_fermi_level_per_eV_per_atom": 0.69, "mean_states_per_eV_per_atom_in_ranges_from_the_fermi_level": {"−1.5 to 0 eV": 0.83, "−0.3 to 0 eV": 1.08, "0 to 0.3 eV": 0.78, "0 to 1.5 eV": 1.21}, "shares_at_the_fermi_level_percent": {"Sc 3d": 41, "Y 4d": 34, "Cu 3d": 3, "the rest": 22}, "states_at_the_fermi_level_per_eV_per_atom_of_its_element": {"Y 4d": 0.81, "Sc 3d": 0.66, "Cu 3d": 0.066}}, "ground_state": {"method": "r²SCAN", "program": "our DFT code", "energy_above_hull_meV_per_atom": 53, "magnetic_order": "antiferromagnetic", "kind_of_order_is_decided_in_this_method": false}, "notes_on_the_results": {"notes": ["Within 1.5 eV of the Fermi level the density of states, per eV and atom and averaged over about 0.1 eV, is highest (1.56) at the upper end of that range. Within 1.5 eV of the Fermi level it is lowest (0.42) at −1.15 eV.", "The remaining notes are on the crystal's structure and ground state.", "The magnetic order is undecided, since the lowest states are too close to rank with confidence."]}, "run_times": {"this_property": ["Our DFT code, r²SCAN single point with density of states (14 atoms, 200 k-points, 1,064-point k-mesh for the density of states, spin-polarised): 3.4 min on 16 vCPUs (AMD EPYC)."]}}